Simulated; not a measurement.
{"formula": "MnAsO4", "space_group": "Pnc2", "property": "refractive index and optical absorption", "method": {"name": "r²SCAN+U by independent particles, moved to HSE06's gap, without excitons, local fields, phonons or spin–orbit coupling", "program": "dft", "known_error": "We have no test on magnets, and in our tests on 54 other crystals with direct gaps over 1.2 eV, it missed the refractive index measured below the gap by 3% on average."}, "notes": ["HSE06 can hold up moments and open a false gap in a compound that is really a metal, as many with one d electron or a mixed valence are.", "The onsets share the error of HSE06's gap. In our tests on 44 magnetic insulators of 3d metals, HSE06 missed the measured gap, mostly an edge of absorption, by 0.7 eV on average, and was usually too wide.", "The remaining notes are on the crystal's structure and ground state.", "In our tests on oxides, the gap in r²SCAN with a U missed measured ones by 0.5 eV on average, and was about as often too wide as too narrow.", "r²SCAN+U can choose the wrong magnetic order, or give one to a crystal that really has none."], "caution": "Some of these results are doubtful; see the notes after them.", "structure": {"cell": {"a": 5.074, "b": 4.348, "c": 5.212}, "sites": [["Mn", "2a", 0, 0, 0], ["As", "2b", 0.5, 0, 0.3035], ["O", "4c", 0.1868, 0.2069, 0.2703], ["O", "4c", 0.3553, 0.7474, 0.5428]], "relaxed_in": "r²SCAN+U (U = 1.7 eV on Mn)", "starting_structure": "a calculated one from the Alexandria database"}, "values": {"refractive_index_at_long_wavelengths": 2.23, "electronic_permittivity": 4.96, "refractive_index_at_589_nm": 2.4, "refractive_index_at_589_nm_by_polarisation": {"along a": 2.29, "along b": 2.47, "along c": 2.43}, "birefringence_at_long_wavelengths": 0.09, "birefringence_at_589_nm": 0.174, "abbe_number": null, "onset_of_direct_absorption_at_1_per_μm_eV": 2.37, "onset_above_band_gap_eV": 0.36, "onset_of_direct_absorption_at_10_per_μm_eV": 3.3, "direct_absorption_at_589_nm_per_μm": 0.16, "efficiency_of_an_ideal_solar_cell_0.5_μm_thick_by_direct_absorption_percent": 14.6}, "ground_state": {"method": "r²SCAN+U", "program": "dft", "energy_above_hull_meV_per_atom": 93, "magnetic_order": "antiferromagnetic"}, "notes_on_the_results": {"notes": ["Every transition is moved up by 1.54 eV, which makes the least direct gap 2.07 eV, as in HSE06. The band gap in HSE06 is 2.01 eV, and without phonons nothing is absorbed between the two.", "The transition across r²SCAN+U's least direct gap is forbidden or nearly so: its Kane energy 2|p|²/m is under 0.01 eV. The first transition at that point whose mean Kane energy is 1 eV or more lies 3.02 eV higher.", "Direct absorption that is under 1 per μm, but can still matter in a thick piece, begins at the least direct gap of 2.07 eV.", "Some polarisation reaches 1 per μm at 2.23 eV, and at 2.38 eV all of them do, a spread of 0.15 eV. By axis, it is first reached at 2.23 eV along a, 2.37 eV along b and 2.38 eV along c.", "Up to 9 eV, the mean ε₂, smoothed by 0.1 eV, has peaks of 2.3 at 3.4 eV, 2.8 at 4.7 eV and 4.6 at 6.4 eV.", "Light of 589 nm lies above the direct gap, so the index there is the real part of a complex one, which we haven't tested and which can change fast with the wavelength. The mean index rises by 0.1054 from 656 to 486 nm, for an Abbe number of 13.3, which doesn't count, since the crystal absorbs at or near those wavelengths.", "Sunlight (AM1.5G) offers 14.3 mA/cm² above the band gap of 2.01 eV, of which a film 500 nm thick on a mirror, with no reflection at its front, absorbs 9.3 by direct transitions. With only the radiative loss of a perfect absorber with that gap, a film's efficiency would be 14.6%. That is as uncertain as the absorption near the edge.", "The shift exceeds the gap that it corrects, so the strength of the absorption near the edge is uncertain. Where that absorption is strong, the index is uncertain too, even at long wavelengths. In a magnet one shift for all transitions is crude, and those within an ion's own shell, which colour many such crystals, are missing.", "The remaining notes are on the crystal's structure and ground state.", "The crystal lies 93 meV per atom above another structure of this formula, a measured one (COD 4344916) in space group P2_1/c."]}, "run_times": {"this_property": ["HSE06 single point with band energies (24 atoms, 32 k-points, bands at 1 k-point, spin-polarised): 70 s on 16 vCPUs (Intel Xeon).", "r²SCAN+U single point with independent-particle optics (24 atoms, 384 k-points, 192-point k-mesh for the optics, 186 bands, k·p interpolation between the k-points, spin-polarised): 2.5 min on 16 vCPUs (Intel Xeon).", "r²SCAN+U single point with independent-particle optics (24 atoms, 384 k-points, 1 k-point for the optics, 50 empty bands, spin-polarised): 2.2 min on 16 vCPUs (Intel Xeon).", "Together these used 95 vCPU-minutes."]}}